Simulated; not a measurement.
{"formula": "Ag2VO2(PO4)", "space_group": "C2/m", "property": "electric field gradients and quadrupole couplings", "method": {"name": "r²SCAN", "program": "dft", "known_error": "In our tests on 74 crystals, 83 quadrupole couplings of various elements lay typically 10% from the measured ones, and within 25% four times in five, though small ones can be far off."}, "notes": ["The gradients are for atoms at rest. Vzz is the tensor's principal value of largest size. A coupling is the size of eQVzz/h, for the isotope's tabulated quadrupole moment Q (Stone, IAEA, INDC(NDS)-0833, 2021). A site's number counts its element's sites in the structure's order.", "The remaining notes are on the crystal's structure and ground state.", "r²SCAN puts Cu's and Ag's filled d levels too high, so such a compound's gap is typically 0.8 to 1.5 eV too narrow, and can close."], "values": {"sites": {"Ag": {"Vzz_1e21_V_per_m2": -10.1, "asymmetry": 0.27}, "V": {"Vzz_1e21_V_per_m2": -4.37, "asymmetry": 0.29, "Vzz_axis": "at 45° to its shortest bond (to O)", "isotope": "51V", "quadrupole_coupling_size_MHz": 5.5, "highest_NQR_line_MHz": 1.17}, "P": {"Vzz_1e21_V_per_m2": -1.14, "asymmetry": 0.64}, "O1": {"Vzz_1e21_V_per_m2": 8.36, "asymmetry": 0.3, "isotope": "17O", "quadrupole_coupling_size_MHz": 5.18, "highest_NQR_line_MHz": 1.53}, "O2": {"Vzz_1e21_V_per_m2": 8.14, "asymmetry": 0.53, "isotope": "17O", "quadrupole_coupling_size_MHz": 5.04, "highest_NQR_line_MHz": 1.44}, "O3": {"Vzz_1e21_V_per_m2": 3.46, "asymmetry": 0.11, "isotope": "17O", "quadrupole_coupling_size_MHz": 2.14, "highest_NQR_line_MHz": 0.641}, "O4": {"Vzz_1e21_V_per_m2": -3.37, "asymmetry": 0.34, "isotope": "17O", "quadrupole_coupling_size_MHz": 2.09, "highest_NQR_line_MHz": 0.613}, "O5": {"Vzz_1e21_V_per_m2": 9.7, "asymmetry": 0.59, "isotope": "17O", "quadrupole_coupling_size_MHz": 6.01, "highest_NQR_line_MHz": 1.7}}}, "structure": {"cell": {"a": 12.332, "b": 6.25, "c": 6.332, "beta": 90.44}, "sites": [["Ag", "8j", 0.1184, 0.2442, 0.1168], ["V", "4i", 0.3838, 0, 0.4111], ["P", "4i", 0.1523, 0, 0.6488], ["O", "4i", 0.0944, 0, 0.8613], ["O", "4i", 0.2768, 0, 0.678], ["O", "4i", 0.298, 0, 0.2151], ["O", "4i", 0.4934, 0, 0.7063], ["O", "8j", 0.1186, 0.1983, 0.5189]], "relaxed_in": "r²SCAN", "starting_structure": "a measured one from the Crystallography Open Database"}, "ground_state": {"method": "r²SCAN", "program": "dft", "energy_above_hull_meV_per_atom": 0, "magnetic_order": "none"}, "notes_on_the_results": {"notes": ["By Löwdin's projections, V's d orbitals hold 3.20 electrons, and dxy + dx²−y² − (dxz + dyz)/2 − dz² is −0.20, with z along the axis of Vzz. These counts move charge from anions to cations, so they compare only between sites with like neighbours, and to about 0.03 electron. A positive imbalance makes Vzz more positive, but uneven p orbitals, which aren't counted, often outweigh it."]}, "run_times": {"this_property": ["r²SCAN single point with electric field gradients (20 atoms, 144 k-points): 11 s on 16 vCPUs (AMD EPYC).", "r²SCAN single point (20 atoms, 144 k-points): 17 s on 16 vCPUs (AMD EPYC).", "Together these used 7.5 vCPU-minutes."]}}